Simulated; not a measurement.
{"formula": "CaFeIrP2", "space_group": "I-4m2", "property": "plasma frequency and Fermi velocity", "method": {"name": "r²SCAN", "program": "The DFT code and BoltzTraP2 26.3.1", "known_error": "In our tests on 28 metals, its plasma frequencies missed the measured ones by 13% in the median and were mostly too high, most of all in the magnets Fe and FeSn, at 1.7 and 2.6 times the measured."}, "notes": ["BoltzTraP2 interpolated the bands from 1467 irreducible k-points. The sums over the Fermi surface are at 300 K, without spin–orbit coupling, averaged over magnetic domains. The plasma frequency is Drude's, unscreened. All electrons are taken to have one mean free path λ, which isn't calculated. Correlations that make electrons heavier are left out.", "These are the figures of the magnetic order that is given, and can change much with that order.", "The remaining notes are on the crystal's structure and ground state.", "r²SCAN puts the magnetic metals Cr, Fe and Co too low in energy beside many of their compounds, so one that has been made can seem unstable, most of all where that element is among its competing phases.", "r²SCAN can give a metal moments that are too large, or that the real one lacks, and can choose the wrong order."], "values": {"plasma_frequency_eV": 2.49, "rms_fermi_velocity_1e5_m_per_s": 2.58, "resistivity_times_mean_free_path_1e-16_ohm_m2": 22.1, "lowest_plasma_frequency_eV": 2.27, "highest_plasma_frequency_eV": 2.89, "resistivity_times_mean_free_path_along_best_axis_1e-16_ohm_m2": 18.2, "resistivity_times_mean_free_path_along_worst_axis_1e-16_ohm_m2": 24.8}, "structure": {"cell": {"a": 4.014, "c": 9.74}, "sites": [["Ca", "2a", 0, 0, 0], ["Fe", "2c", 0, 0.5, 0.25], ["Ir", "2d", 0, 0.5, 0.75], ["P", "4e", 0, 0, 0.3695]], "relaxed_in": "r²SCAN", "starting_structure": "a calculated one from the Alexandria database"}, "ground_state": {"method": "r²SCAN", "program": "dft", "energy_above_hull_meV_per_atom": 81, "magnetic_order": "antiferromagnetic"}, "notes_on_the_results": {"notes": ["The plasma frequency is 2.27 eV in the ab plane and 2.89 along c, with a root mean square of 2.49. On their own k-mesh, these sums have 0.56 states per eV and atom at the Fermi level.", "The resistivity times λ is 24.8 × 10⁻¹⁶ Ω m² in the ab plane and 18.2 along c, with a harmonic mean of 22.1."]}, "run_times": {"this_property": ["r²SCAN single point with band energies, 8 runs (10 atoms, 576 k-points, spin-polarised): from 22 s (bands at 84 k-points) to 52 s (bands at 734 k-points) on 16 vCPUs (AMD EPYC), summing to 5.4 min.", "BoltzTraP2, band interpolation and Boltzmann transport, 4 runs (10 atoms, 10 bands): from 4 s (84 irreducible k-points) to 13 s (1,467 irreducible k-points) on 4 vCPUs (Intel Xeon), summing to 27 s.", "Together these used 88 vCPU-minutes."]}}